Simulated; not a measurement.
{"formula": "Bi6Ti3WO18", "space_group": "P1", "property": "electric field gradients and quadrupole couplings", "method": {"name": "r²SCAN", "program": "dft", "known_error": "In our tests on 74 crystals, 83 quadrupole couplings of various elements lay typically 10% from the measured ones, and within 25% four times in five, though small ones can be far off."}, "notes": ["The gradients are for atoms at rest. Vzz is the tensor's principal value of largest size. A coupling is the size of eQVzz/h, for the isotope's tabulated quadrupole moment Q (Stone, IAEA, INDC(NDS)-0833, 2021, and for Bi arXiv:2503.19488). A site's number counts its element's sites in the structure's order. The gradients are calculated with harder PAW data than usual, which can change the gradients at elements other than Bi by about a tenth.", "Spin–orbit coupling is left out, which can move the gradients at and beside Bi and W. In our tests it moved some heavy elements' by next to nothing, and Bi's in Bi₂Se₃ by over half."], "caution": "Some of these results are doubtful; see the notes after them.", "values": {"sites": {"Bi1": {"Vzz_1e21_V_per_m2": -36.0, "asymmetry": 0.47, "Vzz_axis": "at 31° to its shortest bond (to O)", "isotope": "209Bi", "quadrupole_coupling_size_MHz": 367, "highest_NQR_line_MHz": 60.1}, "Bi2": {"Vzz_1e21_V_per_m2": -39.4, "asymmetry": 0.46, "Vzz_axis": "at 21° to its shortest bond (to O)", "isotope": "209Bi", "quadrupole_coupling_size_MHz": 403, "highest_NQR_line_MHz": 65.9}, "Bi3": {"Vzz_1e21_V_per_m2": -26.8, "asymmetry": 0.72, "Vzz_axis": "at 35° to its shortest bond (to O)", "isotope": "209Bi", "quadrupole_coupling_size_MHz": 274, "highest_NQR_line_MHz": 43.6}, "Bi4": {"Vzz_1e21_V_per_m2": -43.9, "asymmetry": 0.39, "Vzz_axis": "at 17° to its shortest bond (to O)", "isotope": "209Bi", "quadrupole_coupling_size_MHz": 447, "highest_NQR_line_MHz": 73.7}, "Bi5": {"Vzz_1e21_V_per_m2": -40.9, "asymmetry": 0.21, "Vzz_axis": "at 22° to its shortest bond (to O)", "isotope": "209Bi", "quadrupole_coupling_size_MHz": 418, "highest_NQR_line_MHz": 69.4}, "Bi6": {"Vzz_1e21_V_per_m2": -33.1, "asymmetry": 0.14, "Vzz_axis": "at 32° to its shortest bond (to O)", "isotope": "209Bi", "quadrupole_coupling_size_MHz": 337, "highest_NQR_line_MHz": 56.1}, "Ti1": {"Vzz_1e21_V_per_m2": 2.34, "asymmetry": 0.43, "isotope": "49Ti", "quadrupole_coupling_size_MHz": 14.0, "highest_NQR_line_MHz": 2.94}, "Ti2": {"Vzz_1e21_V_per_m2": -3.56, "asymmetry": 0.96, "isotope": "49Ti", "quadrupole_coupling_size_MHz": 21.3, "highest_NQR_line_MHz": 4.11}, "Ti3": {"Vzz_1e21_V_per_m2": 1.8, "asymmetry": 0.4, "isotope": "49Ti", "quadrupole_coupling_size_MHz": 10.7, "highest_NQR_line_MHz": 2.26}, "W": {"Vzz_1e21_V_per_m2": 11.9, "asymmetry": 0.54}, "O1": {"Vzz_1e21_V_per_m2": 2.18, "asymmetry": 0.31, "isotope": "17O", "quadrupole_coupling_size_MHz": 1.35, "highest_NQR_line_MHz": 0.397}, "O2": {"Vzz_1e21_V_per_m2": -1.53, "asymmetry": 0.93, "isotope": "17O", "quadrupole_coupling_size_MHz": 0.949, "highest_NQR_line_MHz": 0.254}, "O3": {"Vzz_1e21_V_per_m2": -1.55, "asymmetry": 0.71, "isotope": "17O", "quadrupole_coupling_size_MHz": 0.958, "highest_NQR_line_MHz": 0.266}, "O4": {"Vzz_1e21_V_per_m2": -1.75, "asymmetry": 0.41, "isotope": "17O", "quadrupole_coupling_size_MHz": 1.08, "highest_NQR_line_MHz": 0.315}, "O5": {"Vzz_1e21_V_per_m2": -3.73, "asymmetry": 0.7, "isotope": "17O", "quadrupole_coupling_size_MHz": 2.31, "highest_NQR_line_MHz": 0.643}, "O6": {"Vzz_1e21_V_per_m2": -3.13, "asymmetry": 0.63, "isotope": "17O", "quadrupole_coupling_size_MHz": 1.94, "highest_NQR_line_MHz": 0.544}, "O7": {"Vzz_1e21_V_per_m2": -2.96, "asymmetry": 0.42, "isotope": "17O", "quadrupole_coupling_size_MHz": 1.83, "highest_NQR_line_MHz": 0.533}, "O8": {"Vzz_1e21_V_per_m2": -2.37, "asymmetry": 0.49, "isotope": "17O", "quadrupole_coupling_size_MHz": 1.47, "highest_NQR_line_MHz": 0.422}, "O9": {"Vzz_1e21_V_per_m2": 3.06, "asymmetry": 0.63, "isotope": "17O", "quadrupole_coupling_size_MHz": 1.9, "highest_NQR_line_MHz": 0.533}, "O10": {"Vzz_1e21_V_per_m2": -1.72, "asymmetry": 0.93, "isotope": "17O", "quadrupole_coupling_size_MHz": 1.06, "highest_NQR_line_MHz": 0.284}, "O11": {"Vzz_1e21_V_per_m2": -3.57, "asymmetry": 0.34, "isotope": "17O", "quadrupole_coupling_size_MHz": 2.21, "highest_NQR_line_MHz": 0.649}, "O12": {"Vzz_1e21_V_per_m2": -3.58, "asymmetry": 0.41, "isotope": "17O", "quadrupole_coupling_size_MHz": 2.22, "highest_NQR_line_MHz": 0.646}, "O13": {"Vzz_1e21_V_per_m2": -2.11, "asymmetry": 0.91, "isotope": "17O", "quadrupole_coupling_size_MHz": 1.31, "highest_NQR_line_MHz": 0.351}, "O14": {"Vzz_1e21_V_per_m2": 3.09, "asymmetry": 0.6, "isotope": "17O", "quadrupole_coupling_size_MHz": 1.91, "highest_NQR_line_MHz": 0.54}, "O15": {"Vzz_1e21_V_per_m2": 2.69, "asymmetry": 0.64, "isotope": "17O", "quadrupole_coupling_size_MHz": 1.66, "highest_NQR_line_MHz": 0.468}, "O16": {"Vzz_1e21_V_per_m2": -3.12, "asymmetry": 0.58, "isotope": "17O", "quadrupole_coupling_size_MHz": 1.93, "highest_NQR_line_MHz": 0.548}, "O17": {"Vzz_1e21_V_per_m2": 2.75, "asymmetry": 0.45, "isotope": "17O", "quadrupole_coupling_size_MHz": 1.7, "highest_NQR_line_MHz": 0.492}, "O18": {"Vzz_1e21_V_per_m2": -2.33, "asymmetry": 0.29, "isotope": "17O", "quadrupole_coupling_size_MHz": 1.44, "highest_NQR_line_MHz": 0.426}}}, "structure": {"cell": {"a": 5.373, "b": 5.421, "c": 12.895, "alpha": 89.83, "beta": 78.21, "gamma": 90}, "sites": [["Bi", "1a", 0, 0, 0], ["Bi", "1a", 0.0567, 0.4991, 0.7978], ["Bi", "1a", 0.3122, 0.501, 0.387], ["Bi", "1a", 0.4601, 0.4882, 1.0023], ["Bi", "1a", 0.5986, -0.0168, 0.7968], ["Bi", "1a", 0.7931, 0.9954, 0.3849], ["Ti", "1a", 0.3756, 0.0513, 0.2213], ["Ti", "1a", 0.705, 0.5384, 0.5743], ["Ti", "1a", 0.8837, 0.5477, 0.222], ["W", "1a", 0.2075, 0.0495, 0.575], ["O", "1a", 0.0083, 0.8006, 0.5386], ["O", "1a", 0.0698, 0.0593, 0.7163], ["O", "1a", 0.0792, 0.287, 0.267], ["O", "1a", 0.1332, 0.7889, 0.2675], ["O", "1a", 0.2731, 0.2633, 0.9012], ["O", "1a", 0.2907, 0.7648, 0.9002], ["O", "1a", 0.3545, 0.0924, 0.4117], ["O", "1a", 0.3978, 0.0603, 0.0836], ["O", "1a", 0.4063, 0.3552, 0.5812], ["O", "1a", 0.4865, 0.8639, 0.5806], ["O", "1a", 0.5734, 0.3615, 0.239], ["O", "1a", 0.6662, 0.8619, 0.2383], ["O", "1a", 0.699, 0.5808, 0.7154], ["O", "1a", 0.7143, 0.5926, 0.411], ["O", "1a", 0.7762, 0.2651, 0.8999], ["O", "1a", 0.7934, 0.7679, 0.9001], ["O", "1a", 0.946, 0.2905, 0.5419], ["O", "1a", 0.9983, 0.5491, 0.0844]], "relaxed_in": "r²SCAN", "starting_structure": "a calculated one from the Materials Project"}, "ground_state": {"method": "r²SCAN", "program": "dft", "energy_above_hull_meV_per_atom": 0, "magnetic_order": "none"}, "notes_on_the_results": {"notes": ["By Löwdin's projections, Bi2's p orbital along the axis of Vzz holds 0.61 electrons, and the two across it 0.51 each on average; Bi4's p orbital along the axis of Vzz holds 0.62 electrons, and the two across it 0.50 each on average; Bi5's p orbital along the axis of Vzz holds 0.61 electrons, and the two across it 0.51 each on average. These counts move charge from anions to cations, so they compare only between sites with like neighbours, and to about 0.03 electron. In our tests an imbalance of under 0.2 electron followed the gradient poorly.", "Where the asymmetry is near 1, Vzz's sign and axis say little.", "The remaining notes are on the crystal's structure and ground state.", "Without spin–orbit coupling, a wide gap in r²SCAN of an oxide of Bi is typically within about 10% of the measured edge of absorption."]}, "run_times": {"this_property": ["r²SCAN single point with electric field gradients (28 atoms, 112 k-points, 800 eV cutoff): 1.7 min on 16 vCPUs (AMD EPYC).", "r²SCAN single point (28 atoms, 112 k-points): 42 s on 16 vCPUs (AMD EPYC).", "Together these used 39 vCPU-minutes."]}}